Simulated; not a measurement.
{"material": "amorphous Al₀.₉Ta₀.₁O₁.₆ on InAs", "family": "amorphous insulators on silicon, germanium and other cubic channels", "design": {"channel": "InAs", "host": "Al", "guest": "Ta", "share": 0.1, "nitrogen": 0}, "what": "one periodic stack of amorphous Al₀.₉Ta₀.₁O₁.₆ and InAs(001), with two interfaces", "formula": "Al63In48Ta7As40O124", "method": "A stack is periodic, with two abrupt interfaces on InAs(001), and has no native oxide, interlayer, hydrogen or fixed charge. Both of the channel's faces end in In. The insulator has just enough extra anions to take the electrons of the faces' cut bonds. The insulator was melted and quenched between the faces by the learned potential PET-MAD, with every mass set to 25 u, under restraints that keep the channel whole, its back bonds free of anions, the anions apart and the film unpolarised. Then r²SCAN relaxed it for up to about eight steps at one k-point, with the channel's inner planes held, and lined up the two sides by the potentials at their atoms. The insulator's edges are medians over 6 cells of the glass alone, which PET-MAD quenched and r²SCAN relaxed. They are from PBE0 with 1/ε∞ of exact exchange, in one snapshot of PET-MAD's zero-point and 300 K vibrations. The channel's edges are HSE06's at r²SCAN's lattice, with the valence edge raised as spin–orbit coupling raises r²SCAN's. The code is our DFT code, but for the channel's lattice and spin–orbit shift and the glass's ε∞, which are VASP's.", "check_against_measurements": {"summary": "This method failed its check, against internal photoemission from one group on 12 channels and photoemission from seven groups on silicon. Between channels, a change in the insulator's conduction edge over the channel's valence edge was 0.68 eV off (root mean square), where 0.5 was allowed and predicting no change gives 0.70. A change of insulator was 0.69 eV off for electrons, against 0.64, and 0.87 for holes, against 0.92. Without silica, both were about twice as far off as predicting no change. Against internal photoemission, the conduction edges of insulators other than silica lay 0.5 eV too low on silicon, on average, and 0.5 eV too high on germanium. Barriers for holes were 0.7 eV too high on average, and Al₂O₃'s and HfO₂'s on silicon 0.9 to 2.3 eV too high. Nine of the alloy channels weren't compared, SiGe among them. The channel's gap, which the barrier for electrons subtracts, is unchecked, as are the density, the permittivity and the bonds.", "properties": {}}, "caveats": ["The potential feels no long-range field, and it sets where the ions near the interface end up, and so the interface's dipole. Melting eight pairs again in r²SCAN moved their mean barriers by up to 0.7 eV, and the standard errors leave that out.", "A stack has a gap if r²SCAN gives it over 0.3 eV at its one k-point. The others are averaged in, and the mean is unsound if they are the majority.", "By our own rule, a cell is partly crystallised if its cations' strongest Bragg peak is over half a perfect crystal's. Glassy ones have 0.15 to 0.4 of it, and some lie between.", "The hybrid's gaps of these glasses can miss those of real films by about 2 eV either way. Silica's is 9.9 eV against a measured 8.9 (Afanas'ev and Stesmans, 2000)."], "against_photoemission": "This very pair wasn't compared. In the check's Al₂O₃ on InAs, the insulator's conduction edge over the channel's valence edge is 0.26 eV above one group's measured value, and the barrier for holes is 0.80 eV above what follows from that group's gap of the insulator. This design may miss by another amount.", "this_stack": {"electron_barrier_ev": 3.703, "hole_barrier_ev": 3.216, "r2scan_gap_at_one_k_point_ev": 1.332}, "mean_of_all_stacks": {"electron_barrier_ev": 3.912, "hole_barrier_ev": 3.007, "percent_with_a_gap": 100.0}, "partly_crystallised": false, "strongest_bragg_peak_of_the_cations": 0.138, "mean_atom_of_the_channel_faces": {"bonds_to_insulator_anions": 2.375, "bonds_to_insulator_cations": 0.5, "bonds_along_the_face": 0.0, "share_with_under_four_bonds": 0.0}, "largest_force_left_ev_angstrom": 0.098, "quench_ps": 13.8, "structure_from_learned_potential": {"lattice_angstrom": [[12.219, 0.0, 0.0], [0.0, 12.219, 0.0], [0.0, 0.0, 33.942]], "sites_fractional": [["In", 0.0173, 0.007, 0.4544], ["In", 0.2314, 0.2457, 0.4357], ["In", 0.0059, 0.4969, 0.4593], ["In", 0.2738, 0.7685, 0.4315], ["In", 0.4921, 0.9774, 0.4452], ["In", 0.7771, 0.2956, 0.4488], ["In", 0.4566, 0.4672, 0.4508], ["In", 0.7801, 0.7532, 0.4566], ["As", 0.1117, 0.3886, 0.4017], ["As", 0.3791, 0.1195, 0.4031], ["As", 0.1205, 0.8849, 0.3999], ["As", 0.3834, 0.6141, 0.3991], ["As", 0.6164, 0.3812, 0.4073], ["As", 0.8795, 0.1342, 0.4106], ["As", 0.6423, 0.8708, 0.4068], ["As", 0.8922, 0.6311, 0.4069], ["In", 0.9961, 0.249, 0.3596], ["In", 0.2525, 0.0023, 0.3571], ["In", 0.0003, 0.752, 0.3581], ["In", 0.2475, 0.4996, 0.3572], ["In", 0.5035, 0.2514, 0.3599], ["In", 0.7547, 0.0072, 0.362], ["In", 0.5108, 0.7555, 0.3595], ["In", 0.7537, 0.5096, 0.363], ["As", 0.125, 0.125, 0.315], ["As", 0.375, 0.375, 0.315], ["As", 0.125, 0.625, 0.315], ["As", 0.375, 0.875, 0.315], ["As", 0.625, 0.125, 0.315], ["As", 0.875, 0.375, 0.315], ["As", 0.625, 0.625, 0.315], ["As", 0.875, 0.875, 0.315], ["In", 0.0, 0.0, 0.27], ["In", 0.25, 0.25, 0.27], ["In", 0.0, 0.5, 0.27], ["In", 0.25, 0.75, 0.27], ["In", 0.5, 0.0, 0.27], ["In", 0.75, 0.25, 0.27], ["In", 0.5, 0.5, 0.27], ["In", 0.75, 0.75, 0.27], ["As", 0.125, 0.375, 0.225], ["As", 0.375, 0.125, 0.225], ["As", 0.125, 0.875, 0.225], ["As", 0.375, 0.625, 0.225], ["As", 0.625, 0.375, 0.225], ["As", 0.875, 0.125, 0.225], ["As", 0.625, 0.875, 0.225], ["As", 0.875, 0.625, 0.225], ["In", 0.0, 0.25, 0.18], ["In", 0.25, 0.0, 0.18], ["In", 0.0, 0.75, 0.18], ["In", 0.25, 0.5, 0.18], ["In", 0.5, 0.25, 0.18], ["In", 0.75, 0.0, 0.18], ["In", 0.5, 0.75, 0.18], ["In", 0.75, 0.5, 0.18], ["As", 0.125, 0.125, 0.135], ["As", 0.375, 0.375, 0.135], ["As", 0.125, 0.625, 0.135], ["As", 0.375, 0.875, 0.135], ["As", 0.625, 0.125, 0.135], ["As", 0.875, 0.375, 0.135], ["As", 0.625, 0.625, 0.135], ["As", 0.875, 0.875, 0.135], ["In", 0.9942, 0.009, 0.0917], ["In", 0.2494, 0.251, 0.092], ["In", 0.9954, 0.5092, 0.0905], ["In", 0.2394, 0.7652, 0.09], ["In", 0.5054, 0.9921, 0.089], ["In", 0.7469, 0.2537, 0.0926], ["In", 0.4909, 0.5105, 0.0905], ["In", 0.7461, 0.7568, 0.091], ["As", 0.131, 0.3859, 0.0488], ["As", 0.3639, 0.1165, 0.0475], ["As", 0.1146, 0.8952, 0.045], ["As", 0.3863, 0.6611, 0.0472], ["As", 0.6156, 0.372, 0.0508], ["As", 0.8826, 0.1465, 0.0468], ["As", 0.6403, 0.881, 0.0409], ["As", 0.8682, 0.6366, 0.0447], ["In", 0.9744, 0.3026, 0.0054], ["In", 0.2238, 0.0299, 0.9951], ["In", 0.9732, 0.7845, 0.0018], ["In", 0.2688, 0.5169, 0.0133], ["In", 0.516, 0.2178, 0.0099], ["In", 0.767, 0.0226, 0.0002], ["In", 0.5302, 0.7423, 0.9914], ["In", 0.7363, 0.4997, 0.0074], ["Al", 0.9177, 0.4216, 0.9317], ["O", 0.6077, 0.9398, 0.5975], ["O", 0.724, 0.0539, 0.5082], ["O", 0.7061, 0.8192, 0.507], ["O", 0.3498, 0.062, 0.9526], ["O", 0.4292, 0.2158, 0.6225], ["O", 0.9928, 0.5351, 0.917], ["O", 0.2186, 0.3422, 0.544], ["Ta", 0.5486, 0.3328, 0.7973], ["O", 0.8229, 0.1098, 0.7617], ["O", 0.4628, 0.4707, 0.6924], ["O", 0.3057, 0.5997, 0.5596], ["O", 0.423, 0.4449, 0.9918], ["O", 0.3282, 0.1299, 0.6771], ["O", 0.9734, 0.1465, 0.6177], ["O", 0.1988, 0.8418, 0.841], ["O", 0.3447, 0.8052, 0.789], ["O", 0.9225, 0.0882, 0.9078], ["Al", 0.6345, 0.6983, 0.5312], ["Al", 0.2734, 0.4194, 0.9247], ["O", 0.5082, 0.807, 0.7058], ["Al", 0.7514, 0.8131, 0.7564], ["O", 0.7271, 0.5554, 0.6303], ["Al", 0.3633, 0.942, 0.7728], ["Al", 0.8035, 0.528, 0.5055], ["O", 0.2613, 0.2899, 0.7372], ["O", 0.6311, 0.3949, 0.9463], ["O", 0.6964, 0.6191, 0.492], ["O", 0.7837, 0.0071, 0.6436], ["O", 0.3211, 0.1568, 0.5189], ["O", 0.893, 0.5306, 0.6913], ["O", 0.1591, 0.5144, 0.497], ["O", 0.4018, 0.8383, 0.464], ["Al", 0.2924, 0.8994, 0.596], ["O", 0.123, 0.1594, 0.4712], ["O", 0.7901, 0.4923, 0.5537], ["Al", 0.9317, 0.7675, 0.8085], ["Al", 0.4325, 0.0853, 0.5423], ["O", 0.4665, 0.6451, 0.9352], ["O", 0.0112, 0.0463, 0.786], ["Ta", 0.0959, 0.4322, 0.5441], ["Al", 0.6758, 0.6745, 0.6556], ["Al", 0.9492, 0.2522, 0.6509], ["O", 0.0082, 0.3095, 0.9452], ["Al", 0.9878, 0.6764, 0.5451], ["O", 0.1968, 0.3944, 0.8082], ["O", 0.0379, 0.4935, 0.836], ["Al", 0.0833, 0.8254, 0.8718], ["O", 0.0598, 0.8038, 0.5386], ["O", 0.5496, 0.7168, 0.6361], ["Al", 0.1256, 0.3888, 0.8549], ["O", 0.1922, 0.1908, 0.6169], ["Al", 0.8748, 0.0413, 0.6027], ["Al", 0.1305, 0.5253, 0.7962], ["Al", 0.5472, 0.8102, 0.5936], ["O", 0.452, 0.6222, 0.7601], ["O", 0.5404, 0.1764, 0.5523], ["O", 0.6848, 0.3791, 0.6763], ["Al", 0.3495, 0.4723, 0.6566], ["Al", 0.1128, 0.2277, 0.9245], ["O", 0.5084, 0.2536, 0.7071], ["Al", 0.5631, 0.6972, 0.7364], ["Al", 0.2978, 0.3071, 0.7875], ["O", 0.4909, 0.2335, 0.9472], ["O", 0.8222, 0.2576, 0.8376], ["O", 0.8291, 0.4298, 0.8919], ["O", 0.4011, 0.4138, 0.777], ["O", 0.2515, 0.2781, 0.9376], ["O", 0.828, 0.9313, 0.5681], ["Al", 0.1793, 0.8415, 0.5144], ["O", 0.7069, 0.9084, 0.7178], ["Al", 0.3357, 0.3037, 0.5181], ["O", 0.1786, 0.7817, 0.6029], ["O", 0.7803, 0.1518, 0.5836], ["O", 0.6145, 0.5935, 0.9817], ["O", 0.4109, 0.4407, 0.9118], ["O", 0.0823, 0.6792, 0.692], ["Al", 0.3516, 0.1261, 0.8319], ["O", 0.976, 0.8779, 0.8441], ["O", 0.9226, 0.9546, 0.7044], ["O", 1.0, 0.9536, 0.6106], ["O", 0.8449, 0.3435, 0.6367], ["O", 0.4055, 0.5486, 0.5011], ["Al", 0.1851, 0.796, 0.7896], ["O", 0.7221, 0.2843, 0.5067], ["O", 0.2433, 0.5707, 0.6377], ["Al", 0.7405, 0.3487, 0.8667], ["O", 0.8824, 0.6592, 0.8347], ["O", 0.206, 0.508, 0.9582], ["O", 0.2231, 0.7231, 0.4892], ["O", 0.6692, 0.1591, 0.9803], ["O", 0.0629, 0.3909, 0.5972], ["Al", 0.3923, 0.5055, 0.7368], ["O", 0.0785, 0.2933, 0.6693], ["O", 0.4073, 0.8364, 0.6161], ["Al", 0.1841, 0.0924, 0.5116], ["Al", 0.8051, 0.9052, 0.6794], ["O", 0.085, 0.7051, 0.9655], ["Al", 0.6413, 0.0319, 0.6332], ["Al", 0.1513, 0.0683, 0.7742], ["O", 0.312, 0.7432, 0.6837], ["O", 0.4781, 0.9894, 0.5084], ["O", 0.9031, 0.1908, 0.6946], ["O", 0.2292, 0.6343, 0.7942], ["Al", 0.4933, 0.1645, 0.6694], ["Al", 0.3705, 0.6666, 0.8001], ["Al", 1.0, 0.0032, 0.9375], ["Al", 0.3447, 0.8557, 0.8459], ["Al", 0.6788, 0.5005, 0.5836], ["O", 0.8065, 0.0579, 0.8381], ["O", 0.348, 0.339, 0.4685], ["O", 0.9291, 0.738, 0.5884], ["O", 0.0504, 0.7563, 0.779], ["Al", 0.8316, 0.1517, 0.8776], ["O", 0.1038, 0.1005, 0.954], ["O", 0.273, 0.5284, 0.7103], ["O", 0.893, 0.9072, 0.48], ["Al", 0.207, 0.6402, 0.5946], ["O", 0.3957, 0.7042, 0.8497], ["Al", 0.559, 0.939, 0.7155], ["Ta", 0.6907, 0.171, 0.5394], ["O", 0.2155, 0.9416, 0.7665], ["O", 0.619, 0.3879, 0.8421], ["Al", 0.1579, 0.3275, 0.6253], ["O", 0.9273, 0.6141, 0.505], ["Al", 0.3145, 0.1122, 0.6221], ["O", 0.439, 0.3667, 0.5458], ["Al", 0.7062, 0.291, 0.6336], ["Al", 0.3661, 0.1864, 0.9275], ["Al", 0.9086, 0.9779, 0.8158], ["Ta", 0.2146, 0.2258, 0.6935], ["O", 0.6874, 0.7369, 0.5787], ["O", 0.379, 0.8596, 0.897], ["O", 0.7179, 0.2264, 0.8994], ["O", 0.7787, 0.7881, 0.6491], ["Ta", 0.9438, 0.0857, 0.7298], ["O", 0.1668, 0.9605, 0.4874], ["O", 0.2689, 0.3501, 0.6582], ["Ta", 0.9699, 0.6272, 0.7235], ["O", 0.215, 0.9945, 0.6244], ["O", 0.6518, 0.6342, 0.7034], ["Ta", 0.5081, 0.4916, 0.9506], ["O", 0.9933, 0.3798, 0.5117], ["O", 0.0892, 0.5905, 0.5669], ["O", 0.194, 0.4774, 0.8877], ["O", 0.6301, 0.1748, 0.6412], ["Al", 0.793, 0.9291, 0.5167], ["Al", 0.4334, 0.517, 0.5571], ["Al", 0.1291, 0.5957, 0.9218], ["O", 0.8372, 0.448, 0.4635], ["Al", 0.271, 0.5983, 0.5078], ["O", 0.4176, 0.2416, 0.81], ["O", 0.8569, 0.7239, 0.7384], ["Al", 0.5703, 0.3789, 0.7064], ["O", 0.2973, 0.8674, 0.5432], ["Al", 0.6348, 0.2485, 0.9407], ["Al", 0.7957, 0.4656, 0.6633], ["O", 0.8615, 0.4163, 0.9801], ["O", 0.1131, 0.0703, 0.5537], ["O", 0.6077, 0.4098, 0.7553], ["O", 0.4704, 0.9952, 0.7487], ["O", 0.377, 0.9854, 0.8236], ["O", 0.6309, 0.2052, 0.7941], ["O", 0.0908, 0.8943, 0.9184], ["O", 0.5702, 0.567, 0.5582], ["Al", 0.4844, 0.3251, 0.5939], ["Al", 0.38, 0.7085, 0.9015], ["O", 0.2453, 0.6973, 0.9182], ["O", 0.3574, 0.1538, 0.8798], ["O", 0.4243, 0.4553, 0.6105], ["O", 0.0394, 0.5317, 0.7569], ["O", 0.514, 0.884, 0.9619], ["O", 0.5426, 0.021, 0.6728], ["O", 0.1002, 0.263, 0.8753], ["O", 0.8406, 0.8733, 0.7904], ["Al", 0.3918, 0.9267, 0.9433], ["Al", 0.045, 0.8323, 0.591], ["Al", 0.0993, 0.0713, 0.6042], ["Al", 0.8008, 0.8059, 0.5958], ["Al", 0.2195, 0.6405, 0.6844], ["Al", 0.4211, 0.8564, 0.5151], ["O", 0.3759, 0.0317, 0.5846], ["O", 0.2763, 0.8735, 0.9708], ["O", 0.9113, 0.9357, 0.9727], ["O", 0.0663, 0.6867, 0.8807], ["O", 0.1103, 0.1261, 0.7258], ["Al", 0.965, 0.5864, 0.8665], ["O", 0.6301, 0.7649, 0.7735], ["Al", 0.1779, 0.799, 0.9462], ["O", 0.6302, 0.3599, 0.596], ["Al", 0.4336, 0.7748, 0.6624], ["Al", 0.7625, 0.1635, 0.8035], ["O", 0.2366, 0.1584, 0.7999], ["O", 0.5079, 0.7734, 0.5426]]}, "structure_after_r2scan": {"lattice_angstrom": [[12.219, 0.0, 0.0], [0.0, 12.219, 0.0], [0.0, 0.0, 33.942]], "sites_fractional": [["In", 0.0145, 0.9907, 0.455], ["In", 0.2274, 0.2303, 0.4358], ["In", 0.0012, 0.4808, 0.4591], ["In", 0.2673, 0.7538, 0.4317], ["In", 0.4872, 0.9623, 0.446], ["In", 0.7723, 0.2803, 0.4483], ["In", 0.4547, 0.4507, 0.4513], ["In", 0.7742, 0.739, 0.4564], ["As", 0.1113, 0.3775, 0.4021], ["As", 0.3781, 0.1083, 0.4034], ["As", 0.1182, 0.8746, 0.3996], ["As", 0.3828, 0.6031, 0.3998], ["As", 0.6143, 0.3719, 0.4069], ["As", 0.8785, 0.1231, 0.4108], ["As", 0.6401, 0.862, 0.4068], ["As", 0.8908, 0.6211, 0.4071], ["In", 0.9912, 0.2434, 0.3598], ["In", 0.2477, 0.9967, 0.3574], ["In", 0.9948, 0.7457, 0.358], ["In", 0.2434, 0.4948, 0.3577], ["In", 0.4981, 0.2455, 0.3599], ["In", 0.7508, 0.0022, 0.3623], ["In", 0.5052, 0.7497, 0.3601], ["In", 0.7498, 0.5041, 0.3633], ["As", 0.125, 0.125, 0.315], ["As", 0.375, 0.375, 0.315], ["As", 0.125, 0.625, 0.315], ["As", 0.375, 0.875, 0.315], ["As", 0.625, 0.125, 0.315], ["As", 0.875, 0.375, 0.315], ["As", 0.625, 0.625, 0.315], ["As", 0.875, 0.875, 0.315], ["In", 0.0, 0.0, 0.27], ["In", 0.25, 0.25, 0.27], ["In", 0.0, 0.5, 0.27], ["In", 0.25, 0.75, 0.27], ["In", 0.5, 0.0, 0.27], ["In", 0.75, 0.25, 0.27], ["In", 0.5, 0.5, 0.27], ["In", 0.75, 0.75, 0.27], ["As", 0.125, 0.375, 0.225], ["As", 0.375, 0.125, 0.225], ["As", 0.125, 0.875, 0.225], ["As", 0.375, 0.625, 0.225], ["As", 0.625, 0.375, 0.225], ["As", 0.875, 0.125, 0.225], ["As", 0.625, 0.875, 0.225], ["As", 0.875, 0.625, 0.225], ["In", 0.0, 0.25, 0.18], ["In", 0.25, 0.0, 0.18], ["In", 0.0, 0.75, 0.18], ["In", 0.25, 0.5, 0.18], ["In", 0.5, 0.25, 0.18], ["In", 0.75, 0.0, 0.18], ["In", 0.5, 0.75, 0.18], ["In", 0.75, 0.5, 0.18], ["As", 0.125, 0.125, 0.135], ["As", 0.375, 0.375, 0.135], ["As", 0.125, 0.625, 0.135], ["As", 0.375, 0.875, 0.135], ["As", 0.625, 0.125, 0.135], ["As", 0.875, 0.375, 0.135], ["As", 0.625, 0.625, 0.135], ["As", 0.875, 0.875, 0.135], ["In", 0.9989, 0.0031, 0.0912], ["In", 0.2528, 0.2464, 0.0913], ["In", 0.9979, 0.5053, 0.0904], ["In", 0.2459, 0.7576, 0.089], ["In", 0.5053, 0.9909, 0.088], ["In", 0.7515, 0.2479, 0.0918], ["In", 0.4955, 0.5045, 0.0897], ["In", 0.7471, 0.7549, 0.0903], ["As", 0.1291, 0.3786, 0.0486], ["As", 0.3595, 0.1077, 0.0455], ["As", 0.1135, 0.88, 0.0447], ["As", 0.3886, 0.649, 0.045], ["As", 0.6155, 0.361, 0.05], ["As", 0.8824, 0.1341, 0.0457], ["As", 0.6343, 0.8706, 0.0395], ["As", 0.8661, 0.6265, 0.0449], ["In", 0.9756, 0.2899, 0.0053], ["In", 0.2212, 0.0063, 0.9935], ["In", 0.9727, 0.7672, 0.0007], ["In", 0.2693, 0.5037, 0.0114], ["In", 0.5124, 0.2096, 0.0079], ["In", 0.766, 0.0075, 0.9996], ["In", 0.5316, 0.7227, 0.9881], ["In", 0.739, 0.4862, 0.007], ["Al", 0.9136, 0.3948, 0.9301], ["O", 0.6041, 0.91, 0.5983], ["O", 0.7227, 0.0418, 0.5119], ["O", 0.7031, 0.8013, 0.5076], ["O", 0.3471, 0.0366, 0.9518], ["O", 0.4241, 0.191, 0.6218], ["O", 0.99, 0.5066, 0.9151], ["O", 0.2126, 0.3162, 0.5405], ["Ta", 0.545, 0.2988, 0.7954], ["O", 0.8179, 0.0837, 0.7589], ["O", 0.4608, 0.4377, 0.6919], ["O", 0.2992, 0.5743, 0.5598], ["O", 0.4231, 0.4242, 0.9911], ["O", 0.3231, 0.1014, 0.6758], ["O", 0.97, 0.1241, 0.6149], ["O", 0.1926, 0.809, 0.8386], ["O", 0.3378, 0.7725, 0.7864], ["O", 0.9192, 0.0591, 0.905], ["Al", 0.6298, 0.6759, 0.5309], ["Al", 0.2716, 0.3936, 0.9239], ["O", 0.4983, 0.7762, 0.7055], ["Al", 0.742, 0.7797, 0.7565], ["O", 0.7211, 0.5266, 0.6302], ["Al", 0.3557, 0.91, 0.7713], ["Al", 0.7969, 0.5104, 0.5044], ["O", 0.2561, 0.2602, 0.7364], ["O", 0.627, 0.3703, 0.9438], ["O", 0.6892, 0.6009, 0.4908], ["O", 0.7775, 0.9815, 0.6436], ["O", 0.3194, 0.1328, 0.5183], ["O", 0.8827, 0.5023, 0.6927], ["O", 0.1545, 0.4941, 0.4962], ["O", 0.398, 0.8211, 0.4633], ["Al", 0.2884, 0.8733, 0.5957], ["O", 0.1212, 0.1391, 0.471], ["O", 0.784, 0.472, 0.5523], ["Al", 0.9216, 0.7318, 0.8017], ["Al", 0.4295, 0.0613, 0.5425], ["O", 0.4642, 0.6232, 0.9341], ["O", 0.0053, 0.0157, 0.7841], ["Ta", 0.0915, 0.4081, 0.5425], ["Al", 0.6712, 0.6464, 0.6551], ["Al", 0.9465, 0.2264, 0.6497], ["O", 0.0056, 0.2844, 0.9449], ["Al", 0.9817, 0.6548, 0.5449], ["O", 0.1947, 0.3612, 0.8077], ["O", 0.0353, 0.4626, 0.8344], ["Al", 0.0761, 0.7943, 0.8691], ["O", 0.055, 0.7821, 0.5385], ["O", 0.5444, 0.688, 0.6358], ["Al", 0.1222, 0.3585, 0.8542], ["O", 0.1883, 0.1662, 0.6148], ["Al", 0.8701, 0.0185, 0.6036], ["Al", 0.1288, 0.4906, 0.7949], ["Al", 0.542, 0.7819, 0.5937], ["O", 0.4471, 0.5896, 0.7591], ["O", 0.5356, 0.1544, 0.5513], ["O", 0.6795, 0.3442, 0.6735], ["Al", 0.3446, 0.4449, 0.6568], ["Al", 0.1093, 0.2015, 0.9237], ["O", 0.5032, 0.221, 0.7079], ["Al", 0.5557, 0.6674, 0.7358], ["Al", 0.2946, 0.2738, 0.7866], ["O", 0.4872, 0.2081, 0.9446], ["O", 0.8177, 0.2276, 0.8354], ["O", 0.8255, 0.3995, 0.8902], ["O", 0.3979, 0.3804, 0.7757], ["O", 0.249, 0.252, 0.9361], ["O", 0.8214, 0.9125, 0.5688], ["Al", 0.1746, 0.8202, 0.5144], ["O", 0.6987, 0.874, 0.717], ["Al", 0.3338, 0.2802, 0.5172], ["O", 0.173, 0.7557, 0.6026], ["O", 0.7716, 0.1425, 0.5878], ["O", 0.6165, 0.5736, 0.9787], ["O", 0.4082, 0.4196, 0.911], ["O", 0.0739, 0.6439, 0.6914], ["Al", 0.346, 0.0933, 0.8306], ["O", 0.9719, 0.8431, 0.8397], ["O", 0.916, 0.9211, 0.7038], ["O", 0.9954, 0.9308, 0.6105], ["O", 0.8436, 0.318, 0.6359], ["O", 0.401, 0.5276, 0.5016], ["Al", 0.1799, 0.7639, 0.7873], ["O", 0.7131, 0.2698, 0.5057], ["O", 0.2332, 0.5391, 0.6366], ["Al", 0.737, 0.3188, 0.8646], ["O", 0.8805, 0.6294, 0.8329], ["O", 0.2039, 0.4824, 0.9571], ["O", 0.219, 0.7023, 0.4887], ["O", 0.6665, 0.1433, 0.9802], ["O", 0.0627, 0.3668, 0.5959], ["Al", 0.3895, 0.4724, 0.7359], ["O", 0.0752, 0.2659, 0.6683], ["O", 0.4023, 0.8084, 0.6156], ["Al", 0.183, 0.0695, 0.5108], ["Al", 0.797, 0.878, 0.6789], ["O", 0.0813, 0.6815, 0.965], ["Al", 0.6339, 0.004, 0.6335], ["Al", 0.1451, 0.037, 0.7723], ["O", 0.3039, 0.7114, 0.6816], ["O", 0.4766, 0.9657, 0.5089], ["O", 0.9004, 0.1568, 0.6914], ["O", 0.2255, 0.5998, 0.7928], ["Al", 0.4878, 0.1357, 0.669], ["Al", 0.3653, 0.6351, 0.7989], ["Al", 0.9977, 0.9772, 0.9351], ["Al", 0.3378, 0.8243, 0.8443], ["Al", 0.6742, 0.4746, 0.5829], ["O", 0.802, 0.0278, 0.8359], ["O", 0.3479, 0.319, 0.468], ["O", 0.9228, 0.7174, 0.5879], ["O", 0.0475, 0.7192, 0.7748], ["Al", 0.827, 0.122, 0.8753], ["O", 0.1017, 0.0733, 0.9514], ["O", 0.2723, 0.4976, 0.708], ["O", 0.8874, 0.8959, 0.4801], ["Al", 0.199, 0.6137, 0.5944], ["O", 0.3905, 0.6754, 0.8482], ["Al", 0.5507, 0.9078, 0.7149], ["Ta", 0.6862, 0.1612, 0.5411], ["O", 0.2083, 0.9099, 0.7645], ["O", 0.6145, 0.3549, 0.8401], ["Al", 0.1549, 0.3028, 0.6249], ["O", 0.9203, 0.5966, 0.5042], ["Al", 0.31, 0.0874, 0.621], ["O", 0.4335, 0.3437, 0.546], ["Al", 0.7085, 0.254, 0.6296], ["Al", 0.3621, 0.1589, 0.9258], ["Al", 0.9035, 0.9457, 0.8142], ["Ta", 0.2098, 0.1969, 0.6926], ["O", 0.683, 0.7117, 0.5782], ["O", 0.3717, 0.8317, 0.8952], ["O", 0.7141, 0.1969, 0.8975], ["O", 0.7727, 0.7612, 0.6485], ["Ta", 0.9387, 0.0542, 0.7279], ["O", 0.1665, 0.9382, 0.4865], ["O", 0.266, 0.3215, 0.6577], ["Ta", 0.9667, 0.5924, 0.7253], ["O", 0.2098, 0.9694, 0.6226], ["O", 0.649, 0.6097, 0.7034], ["Ta", 0.5073, 0.4699, 0.9493], ["O", 0.9872, 0.3579, 0.5105], ["O", 0.082, 0.5669, 0.5659], ["O", 0.1907, 0.4476, 0.8866], ["O", 0.6214, 0.1463, 0.6411], ["Al", 0.7879, 0.9134, 0.5174], ["Al", 0.4282, 0.4932, 0.5573], ["Al", 0.1262, 0.5672, 0.9198], ["O", 0.8331, 0.4323, 0.4622], ["Al", 0.2666, 0.5774, 0.5077], ["O", 0.4133, 0.2075, 0.8088], ["O", 0.8519, 0.6813, 0.7478], ["Al", 0.568, 0.3448, 0.7052], ["O", 0.2935, 0.8434, 0.543], ["Al", 0.6312, 0.2241, 0.9385], ["Al", 0.7888, 0.4347, 0.663], ["O", 0.8606, 0.3992, 0.979], ["O", 0.1091, 0.0443, 0.552], ["O", 0.6068, 0.3758, 0.7539], ["O", 0.4623, 0.9653, 0.7477], ["O", 0.3702, 0.9528, 0.822], ["O", 0.6258, 0.1703, 0.7926], ["O", 0.0852, 0.8657, 0.9155], ["O", 0.5652, 0.5422, 0.5582], ["Al", 0.4799, 0.3012, 0.594], ["Al", 0.3756, 0.6812, 0.9], ["O", 0.2415, 0.6688, 0.917], ["O", 0.3486, 0.1214, 0.8786], ["O", 0.421, 0.4309, 0.6108], ["O", 0.0404, 0.4906, 0.7546], ["O", 0.5118, 0.8625, 0.9584], ["O", 0.5356, 0.9909, 0.6725], ["O", 0.0947, 0.2335, 0.8744], ["O", 0.8324, 0.8469, 0.7878], ["Al", 0.3868, 0.9015, 0.9411], ["Al", 0.0403, 0.8092, 0.5911], ["Al", 0.0952, 0.0473, 0.6024], ["Al", 0.7939, 0.7841, 0.5954], ["Al", 0.2116, 0.6087, 0.6833], ["Al", 0.4173, 0.8335, 0.5148], ["O", 0.3739, 0.0059, 0.5845], ["O", 0.2713, 0.8485, 0.9686], ["O", 0.9101, 0.9156, 0.972], ["O", 0.0642, 0.6563, 0.8791], ["O", 0.1056, 0.0956, 0.724], ["Al", 0.9625, 0.5573, 0.8646], ["O", 0.619, 0.7364, 0.7734], ["Al", 0.174, 0.7724, 0.944], ["O", 0.6285, 0.3302, 0.5934], ["Al", 0.4266, 0.7446, 0.6616], ["Al", 0.7587, 0.1329, 0.8015], ["O", 0.2318, 0.1255, 0.7981], ["O", 0.5032, 0.7492, 0.5421]]}, "definitions": "The barrier for holes is the channel's valence edge less the insulator's, and that for electrons is the insulator's conduction edge less the channel's. By our own rule, the glass's valence edge passes over one filled level for every 20 anions, which in oxides usually puts it 0.2 to 0.7 eV under the highest, and with nitrogen can put it further. Its conduction edge passes over up to as many empty levels that are spread over fewer than ten atoms.", "run_times": ["r²SCAN and HSE06 on the channel's crystal in our DFT code (8 atoms): 52 s on 16 vCPUs (AMD EPYC).", "melt, quench and vibrations of the glass with PET-MAD, 6 runs (120 atoms): 1,662 to 2,682 s each on 4 vCPUs (AMD EPYC).", "r²SCAN relaxation of the glass in our DFT code, 6 runs (120 atoms): 97 to 299 s each on 16 vCPUs (AMD EPYC, Intel Xeon).", "levels of the glass in our DFT code, once with HSE06 and twice with dielectric-dependent PBE0, 6 runs (120 atoms): 149 to 371 s each on 16 vCPUs (AMD EPYC, Intel Xeon).", "melt and quench of the insulator on the channel with PET-MAD, 10 runs (282 atoms): 761 to 1,756 s each on 16 vCPUs (AMD EPYC, Intel Xeon).", "r²SCAN relaxation of the stack in our DFT code, 10 runs (282 atoms): 248 to 1,060 s each on 16 vCPUs (AMD EPYC, Intel Xeon)."]}